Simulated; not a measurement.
{"formula": "Ag2ReCl6", "space_group": "R-3", "property": "Bader charges", "method": {"name": "r²SCAN+rVV10, with Bader's analysis of the density", "program": "our DFT code", "known_error": "In our tests on over 100 crystals, our DFT code's and VASP's mean charges of an element differed by 0.01 e in the median, and by about 0.3 e at most, in perchlorates, where our DFT code's match a calculation with all the electrons."}, "notes": ["A Bader charge is not an oxidation state: in a salt it's usually smaller, and in an alloy it also counts how the atoms share the space.", "Our own script averages the atoms' charges, and gives any maximum of the density on a bond between two like atoms of a non-metal or metalloid to those atoms.", "The values leave out spin–orbit coupling.", "The remaining notes are on the crystal's structure and ground state.", "Without a U, the gap in r²SCAN+rVV10 of a compound with moments on an open d shell can be several times too narrow.", "With spin–orbit coupling a gap in r²SCAN+rVV10 is usually too narrow, so it needn't be nearer the real one than the gap without.", "The magnetic orders were compared without spin–orbit coupling, which is strong on Re, and can change which is lowest.", "r²SCAN+rVV10 can choose the wrong magnetic order, or give one to a crystal that really has none."], "caution": "The crystal's structure or ground state is in some doubt; see the notes after the results.", "values": {"mean_charges_e": {"Ag": 0.64, "Re": 1.81, "Cl": -0.52}, "mean_basin_volumes_Å3": {"Ag": 20.4, "Re": 13.2, "Cl": 24.7}}, "structure": {"cell": {"a": 6.497, "c": 16.615}, "sites": [["Ag", "6c", 0, 0, 0.2372], ["Re", "3a", 0, 0, 0], ["Cl", "18f", 0.0142, 0.399, 0.7485]], "relaxed_in": "r²SCAN+rVV10", "starting_structure": "a measured one from the Crystallography Open Database"}, "ground_state": {"method": "r²SCAN+rVV10", "program": "our DFT code", "energy_above_hull_meV_per_atom": 0, "magnetic_order": "antiferromagnetic"}, "notes_on_the_results": {"notes": ["The remaining notes are on the crystal's structure and ground state.", "The crystal's relaxation moved far from the starting structure.", "In its magnetic order, a distortion strains the crystal by up to 0.4% and shifts atoms by up to 0.02 Å, which is averaged out in the structure that is given."]}, "run_times": {"this_property": ["Our DFT code, r²SCAN+rVV10 single point with Bader charges (18 atoms, 108 k-points, spin-polarised): 47 s on 16 vCPUs (AMD EPYC)."]}}